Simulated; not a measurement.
{"fragment": "SiH3", "formula": "SiH3", "covered_by": "iPr-amd*, 2 in the cell, or 1.3 a nm²", "abbreviations": {"iPr-amd": "N,N'-diisopropylacetamidinate, C8H17N2"}, "face": "NiSi(111)", "about": "Part of a network of reactions for the thermal atomic layer deposition of NiSi on itself. The slab was cut from the crystal at rev-vdW-DF2's lattice (a = 5.156, b = 3.364, c = 5.600 Å), and is 8.2 Å thick, with its lowest 57% of atoms held and Ni and Si outermost. In rev-vdW-DF2 it had the lowest surface energy, by only 1 to 3%, of 39 endings of 9 low-index faces that aren't polar, each in its smallest cell, at chemical potentials midway between those of the film's equilibria with its two neighbouring solids. In rev-vdW-DF2's tests of this slab with Cl, CO and an adatom, a finer k-mesh than the energies' moved an energy of adsorption by up to 0.01 eV (0.8%), a wider cell (where the site was the same) by 0.009 eV (0.7%), and more held layers by 0.03 eV (2.3%), where the percentages are of those energies' mean size.", "method": "Plane-wave PAW DFT in our DFT code. rev-vdW-DF2 made the structures and vibrations, from starts that learned potentials proposed, and r²SCAN+rVV10, optB88-vdW and RPBE are single points on those structures. optB88-vdW is close kin to rev-vdW-DF2, so their agreement shows little. RPBE has no dispersion, so it binds large fragments too weakly, to the slab and to each other. A star marks what is adsorbed. Energies are electronic, with no zero-point energy unless they say so. PET-MAD ran with D3 dispersion. The slab is Ni56Si64, with its lowest 68 atoms held, in a cell of 1.54 nm² by 27.5 Å, with a dipole correction. Its k-mesh is 2×2 shifted for structures and 3×3 shifted for energies, which are extrapolated from a Gaussian smearing of 0.2 eV. Each energy had a search for lower electronic states. rev-vdW-DF2's also tested for a magnet, and the other methods have spin only where it found one. In a bond or a structure the slab's atoms are marked (s) and the layer's (l), and z is from the slab's highest atom under the layer alone. Atoms count as bonded within 1.22 times the sum of their covalent radii plus 0.1 Å, and hollows of different stacking aren't told apart. Wavenumbers are with the slab held still, so by the reduced mass the stretch of a bond to one of its atoms is too low, by up to about half where that atom is much the lighter. The layer is held still too, so the stretch of a heavy atom's bond to one of its light atoms can be several times too low. The layer's copies are spectators, and whatever the equation names is added to them. Every structure has that same count, which stay whole on the slab but are arranged anew, and its energy is taken against the layer alone, as its own search arranged it, which needn't be the lowest way. What is added can squeeze the spectators into the rest of a small cell, which can cost more than on a wide face at this coverage. Only a metal atom that is added, bare or in a complex, may bond to spectators, and not if one of its ligands is their like. Any other bond to one counts as another species, and so as another step. Whether such a layer would form, or last at a process's temperature, isn't tested here.", "the_layer_alone_in_rev-vdW-DF2": {"copies_by_their_bonds": {"N to 1 Ni; N to 1 Si": 2}}, "known_errors": ["Against 9 binding energies of H, O and small molecules on Ru, Rh and Ir, derived from measurements, the mean absolute error was 0.33 eV (29% of the mean size) in rev-vdW-DF2, 0.49 (43%) in r²SCAN+rVV10, 0.33 (29%) in optB88-vdW and 0.29 (25%) in RPBE. In rev-vdW-DF2, all of them were too strong. RPBE's error is mostly that of NH₃ and two alkanes, which it binds too weakly or not at all. In rev-vdW-DF2, 7 differences between them of over 0.2 eV (0.61 on average) were 25% off, and 100% had the right sign. So rev-vdW-DF2 missed our pass mark (0.2 eV and 25%, with differences under 50% off and 85% right in sign). Trends between faces are barely tested. No measured case had a halogen, a precursor or a large ligand, or was on Mo or a compound.", "That check is of clean faces. Among spectators only two values were checked, water's binding among O on Ru and CO's barrier to burning among O on Rh (with 0.44 of a layer, against the measured 0.5), and the mean absolute error was 0.18 eV (20% of the mean size) in rev-vdW-DF2, 0.33 (37%) in r²SCAN+rVV10, 0.18 (21%) in optB88-vdW and 0.27 (30%) in RPBE. These are too few for a pass.", "A lower arrangement may exist. A fragment that is no step's reactant has seldom had such a start.", "Of 161 random states and tops on covered faces, a search twice as long from another seed found one lower by over 0.1 eV for 29 (18%), by 1.12 eV at most, and only a higher one for 25. It found one for 1 of the 2 that had none.", "In 14 random cases with no spin in the narrower cells, VASP's r²SCAN+rVV10 gave the saddles' heights over their two ends within 0.008 eV of this program's on average (1.0% of their mean size), and 0.04 eV at worst."], "search": "The learned potential PET-MAD relaxed 64 starts, and then 32 changes to the lowest. Another learned potential relaxed the lowest again. DFT relaxed 4 of the proposed structures.", "reaction": "SiH4(g) → SiH3* + 0.5 H2(g)", "its_energy_eV": {"covered": {"rev-vdW-DF2": -0.75, "r²SCAN+rVV10": -0.86, "optB88-vdW": -0.8, "RPBE": -0.21, "range": "0.65 eV, 99% of their mean size (0.11 eV without RPBE)", "signs": "agree"}, "clean": {"rev-vdW-DF2": -0.88, "r²SCAN+rVV10": -0.97, "optB88-vdW": -0.89, "RPBE": -0.53}}, "rise_from_the_clean_face_eV": {"rev-vdW-DF2": 0.12, "r²SCAN+rVV10": 0.11, "optB88-vdW": 0.09, "RPBE": 0.32, "range": "0.23 eV, 144% of their mean size (0.03 eV without RPBE)", "signs": "agree"}, "in_rev-vdW-DF2": {"bonded": "Si to 1 Si", "bonded_on_the_clean_face": "Si to 1 Si", "bonds_to_the_slab_Å": {"Si1–Si(s)": [2.34]}, "own_bonds_Å": {"Si1–H2": 1.5, "Si1–H3": 1.5, "Si1–H4": 1.5}, "bader_charge_e": -0.08, "bader_charges_e": {"Si1": 1.88, "H2": -0.65, "H3": -0.65, "H4": -0.66}, "work_function_eV": {"the_layer_alone": 3.34, "with_it": 3.42}, "wavenumbers_cm-1": "81 98 239 291 466 496 830 906 914 2096 2115 2118", "to_the_nearest_spectators_Å": ["Si1–H(l) 3.00", "H4–H(l) 3.10"], "structure_Å": "Si1 0.00 0.00 2.27; H2 0.40 1.41 2.58; H3 1.07 -0.89 2.84; H4 -1.26 -0.32 3.02; Si(s) -0.10 -0.34 -0.04; H(l) -0.17 -2.92 2.94; H(l) -3.85 -1.98 2.65"}, "notes": ["Some of the clean face's values are from a cell of another width."], "run_times": ["a search for a fragment's layers with the learned potential PET-MAD (228 atoms): 4,192 s on 16 vCPUs (AMD EPYC).", "anneals by molecular dynamics, and relaxations with a learned potential, and not DFT (174 atoms): 88 s on one shared H100.", "relaxations with a learned potential, and not DFT, 2 runs (174 to 178 atoms): 2 to 3 s each on one shared H100.", "rev-vdW-DF2 relaxation of a slab in our DFT code, 8 runs (174 to 178 atoms): 318 to 982 s each on 16 vCPUs (AMD EPYC, Intel Xeon).", "rev-vdW-DF2 single point on a slab in our DFT code, with a search for lower electronic states, 4 runs (174 to 178 atoms): 90 to 1,050 s each on 16 vCPUs (AMD EPYC, Intel Xeon).", "a search for a fragment's poses with the learned potential PET-MAD (124 atoms): 266 s on 16 vCPUs (Intel Xeon).", "a search for a fragment's poses among spectators with the learned potential PET-MAD (178 atoms): 1,052 s on 16 vCPUs (AMD EPYC).", "r²SCAN+rVV10 single point on a slab in our DFT code, with a search for lower electronic states, 2 runs (174 to 178 atoms): 463 to 541 s each on 16 vCPUs (AMD EPYC, Intel Xeon).", "optB88-vdW single point on a slab in our DFT code, with a search for lower electronic states, 2 runs (174 to 178 atoms): 124 to 154 s each on 16 vCPUs (AMD EPYC).", "RPBE single point on a slab in our DFT code, with a search for lower electronic states, 2 runs (174 to 178 atoms): 104 to 115 s each on 16 vCPUs (AMD EPYC).", "rev-vdW-DF2 force constants of an adsorbate by finite differences in our DFT code (178 atoms): 684 s on 16 vCPUs (AMD EPYC)."]}